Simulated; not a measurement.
{"formula": "Ba4YNp3O12", "space_group": "C2/m", "property": "relaxed structure and formation energy", "method": {"name": "r²SCAN+U (U = 1 eV on Np)", "program": "dft", "known_error": "On 18 oxides and halides of Np and Pu in our tests, each left out of the fit of its elements' energies, it missed measured formation enthalpies by 0.04 eV per atom on average, but, partly against estimated enthalpies, it put some halides 0.05 to 0.27 too low."}, "notes": ["A learned potential took the relaxation's first steps, and DFT finished it. No distortion of lower symmetry was looked for, except any that an order of spins or orbitals brings, so the crystal may be unstable against one.", "The values with spin–orbit coupling rest on a further run, with no atom moved and the spins started along c. All the others leave it out.", "The hull is built from a list of measured and predicted phases of these elements, in the same method. Most of those were relaxed by a learned potential and then loosely by DFT, which in a few left the potential's cell as it was.", "The energies of the metals with a U, and of O₂, F₂ and Cl₂, each have a shift that is fitted to measured formation enthalpies.", "A label such as Ba1 counts that element's sites, in the structure's order.", "The formation energy is relative to bcc Ba, hcp Y (ferromagnetic in r²SCAN, unlike the real metal; the moments lower that metal by about 40 meV per Y atom), Np's fitted energy and O₂'s fitted energy.", "Our list of phases has no other structure of this formula, so none was compared.", "The moments on neptunium are the spins alone, without the orbital moment, which opposes the spin and is usually as large or larger. The real moments on neptunium, and their order, may be quite different, or they may vanish.", "Neptunium has no stable isotope, so this crystal is radioactive.", "Its gap is called direct or indirect in the zone of the magnetic cell, which is twice as large as the crystal's primitive cell and folds its bands.", "The formation energy isn't corrected for spin–orbit coupling.", "In our tests on NpO₂ and PuO₂, the gap in r²SCAN+U was 0.9 to 1.4 eV too narrow (against the measured gaps in McCleskey et al., J. Appl. Phys. 113, 013515, 2013).", "With spin–orbit coupling a gap in r²SCAN+U is usually too narrow, so it needn't be nearer the real one than the gap without.", "r²SCAN+U can choose the wrong magnetic order, or give one to a crystal that really has none.", "With a U, an order of the f orbitals can distort a crystal far more than it really does."], "caution": "Some of these results are doubtful; see the notes after them.", "values": {"formation_energy_eV_per_atom": -3.44, "energy_above_hull_meV_per_atom": 22, "band_gap_eV": 1.29, "gap_is_direct": true, "least_direct_gap_eV": 1.29, "density_g_per_cm3": 7.58, "volume_Å3_per_atom": 16.88, "magnetic_order": "antiferromagnetic", "kind_of_order_is_decided_in_this_method": true, "net_moment_μB_per_formula_unit": 0.0, "band_gap_with_spin_orbit_eV": 1.03, "dimensions_of_bonding": 3, "is_polar": false, "nearest_neighbours_Å": {"Np–O": 2.11, "Y–O": 2.25, "Ba–O": 2.68}, "neighbours": {"Ba1": "12 O (2 at 2.68, 2 at 2.71 and 8 at 3.34 Å) [distorted BaO₁₂ cuboctahedron]", "Ba2": "8 O (4 at 2.89 and 4 at 2.91 Å) [BaO₈ cube; 4 more O at 3.53 to 3.55 Å]", "Ba3": "12 O at 2.86 to 3.31 Å", "Y": "6 O (4 at 2.25 and 2 at 2.31 Å) [YO₆ octahedron]", "Np1": "6 O (2 at 2.11 and 4 at 2.17 Å) [NpO₆ octahedron]", "Np2": "6 O (2 at 2.20, 2 at 2.22 and 2 at 2.28 Å) [NpO₆ octahedron]", "O1": "2 Np at 2.22 Å (157° apart) and 3 Ba (1 at 2.68 and 2 at 3.15 Å)", "O2": "1 Np at 2.11 Å, 1 Y at 2.31 Å and 3 Ba (1 at 2.71 and 2 at 3.14 Å)", "O3": "2 Np at 2.17 and 2.28 Å (164° apart) and 4 Ba (2 at 2.88 to 2.89 and 2 at 3.31 to 3.34 Å)", "O4": "1 Np at 2.20 Å, 1 Y at 2.25 Å and 4 Ba (2 at 2.86 to 2.91 and 2 at 3.31 to 3.34 Å)"}, "shortest_distances_of_other_pairs_Å": {"Ba–Y": 3.8, "Ba–Np": 3.8}, "lowest_mixture_of_other_formulas": [{"formula": "BaNpO3", "space_group": "Pnma", "share_of_atoms": 0.5, "formation_energy_eV_per_atom": -3.444, "structure_is_by_analogy": true}, {"formula": "Ba2YNpO6", "space_group": "I4/m", "share_of_atoms": 0.5, "formation_energy_eV_per_atom": -3.48, "structure_is_from": "Alexandria"}], "energy_above_that_mixture_meV_per_atom": 22}, "structure": {"cell": {"a": 8.696, "b": 12.462, "c": 7.591, "beta": 124.82}, "sites": [["Ba", "2a", 0, 0, 0], ["Ba", "2b", 0, 0.5, 0], ["Ba", "4f", 0.25, 0.25, 0.5], ["Y", "2c", 0, 0, 0.5], ["Np", "2d", 0, 0.5, 0.5], ["Np", "4e", 0.25, 0.25, 0], ["O", "4g", 0, 0.2148, 0], ["O", "4i", 0.2289, 0, 0.434], ["O", "8j", 0.0848, 0.3775, 0.7418], ["O", "8j", 0.1611, 0.1279, 0.7496]], "relaxed_in": "r²SCAN+U (U = 1 eV on Np)", "before_relaxation": {"source": "a calculated one from the Alexandria database", "space_group": "Im-3m", "cell": {"a": 8.824}, "sites": [["Ba", "8c", 0.25, 0.25, 0.25], ["Y", "2a", 0, 0, 0], ["Np", "6b", 0, 0.5, 0.5], ["O", "12d", 0.25, 0, 0.5], ["O", "12e", 0.2563, 0, 0]]}}, "notes_on_the_results": {"notes": ["The crystal's relaxation began in space group Im-3m with 20 atoms in the primitive cell, and didn't keep that symmetry.", "Through its 12 O, Ba1 shares faces with 6 Ba, 2 Y and 6 Np, and corners with 8 Ba. Through its 8 O, Ba2 shares faces with 2 Ba, edges with 4 Ba, 2 Y and 6 Np, and corners with 8 Ba. Through its 12 O, Ba3 shares faces with 4 Ba, 2 Y and 6 Np, edges with 2 Ba, and corners with 12 Ba. Through its 6 O, Y shares faces with 6 Ba, edges with 2 Ba, and corners with 6 Np. Through its 6 O, each Np shares faces with 6 Ba, edges with 2 Ba, and corners with 2 Y and 4 Np (Np–O–Np 157 to 164°).", "Occupations of the f shells' natural orbitals, out of 1 for each spin, with U = 1 eV on Np: Np2, majority 0.99 × 3, 0.16, 0.15, 0.12, 0.00 and minority 0.13, 0.11, 0.09, 0.04 × 2, 0.03, 0.00; Np1, majority 1.00, 0.99, 0.32, 0.26, 0.18, 0.11, 0.10 and minority 0.19, 0.17 × 2, 0.08 × 2, 0.06, 0.00. These 5f orbitals are found without spin–orbit coupling, which would mix them, so the real states are combinations of them.", "The electrons with a U may settle in several states, and this is the lowest that a search found in this cell. The orbitals with a U have less symmetry than the starting structure, and the atoms were free to follow.", "Its band edges weren't searched for again with spin–orbit coupling, so its gap with that may be too wide."]}, "run_times": {"relaxation_and_ground_state": ["The learned potential PET-OMat, first guess at the structure, which DFT may not use (20 atoms): 11 s on 4 vCPUs (AMD EPYC).", "r²SCAN+U single point, 12 runs (20 atoms): from 42 s to 3.0 min (both of those: 3×3×3 k-mesh, spin-polarised) on 4 vCPUs (Intel Xeon), summing to 17 min.", "r²SCAN+U single point, 16 runs (spin-polarised): from 16 s (20 atoms, 3×3×3 k-mesh, light settings) to 2.7 min (80 atoms, 2×2×2 k-mesh, light settings) on 16 vCPUs (Intel Xeon), summing to 21 min.", "r²SCAN+U search for the lowest filling of the orbitals, 3 runs (spin-polarised, light settings): from 64 s (40 atoms, 4 k-points) to 12 min (20 atoms, 2×2×2 k-mesh) on 4 vCPUs (Intel Xeon), summing to 14 min.", "r²SCAN+U relaxation, 2 runs (20 atoms, spin-polarised): 5.1 min (60 k-points, 8 steps) and 28 min (5×5×5 k-mesh, 18 steps) on 16 vCPUs (Intel Xeon).", "r²SCAN+U single point with band energies, 3 runs (40 atoms, spin-polarised): from 57 s (12 k-points, bands at 9 k-points) to 2.8 min (54 k-points, bands at 47 k-points) on 16 vCPUs (Intel Xeon), summing to 5.7 min.", "r²SCAN+U+SOC single point with band energies (40 atoms, 12 k-points, bands at 9 k-points): 16 min on 16 vCPUs (Intel Xeon).", "Together these used 22 vCPU-hours."]}}